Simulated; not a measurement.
{"formula": "Hf2Mn3Ru", "space_group": "P6_3/mmc", "property": "magnetic ground state among collinear orders", "method": {"name": "r²SCAN", "program": "dft", "known_error": "On metals of V to Ni other than oxides and halides in our tests, it told rightly whether a magnet has a net moment or is an antiferromagnet in 82 of 96, made strong magnets' net moments 14% too large on average, and gave moments to 13 of 22 that have no magnetic order. Its competing phases and elements may have used any of our builds. Put on one zero, their energies agreed within 0.13 meV per atom in nine of ten, but about one magnetic run in fifty ended in another state."}, "notes": ["The moments are spins alone, and a site's is that within a sphere whose radius is about 0.4 of its atom's shortest bond.", "The values with spin–orbit coupling rest on a further run, with no atom moved and the spins started along c. All the others leave it out.", "Plain r²SCAN's moments in the antiferromagnetic metals that we tested were about right where the measured ones are large, but 1 to 2 μB too high where those are about 2 μB or less. Plain r²SCAN also gives moments, small or large, to many metals that have no magnetic order."], "caution": "Some of these results are doubtful; see the notes after them.", "values": {"magnetic_order": "antiferromagnetic", "kind_of_order_is_decided_in_this_method": true, "net_moment_μB_per_formula_unit": 0.0, "site_moments_μB": {"Hf": [0.03, -0.03], "Mn": [2.92, -2.92, 2.87, -2.87]}, "with_spin_orbit": {"sizes_of_spin_moments_μB": {"Mn": 2.89}}, "without_it_on_the_same_k_points": {"sizes_of_spin_moments_μB": {"Mn": 2.89}}, "list_of_orders": [{"order": "the ground state's order (spins opposed in 2/3 of the Mn–Mn pairs at 2.56 Å, none at 2.62 Å, all at 4.40 Å, 1/3 at 5.09 Å and all at 5.12 Å)", "energy_meV_per_magnetic_atom": -49}, {"order": "spins opposed in 2/3 of the Mn–Mn pairs at 2.56 Å, 2/3 at 2.62 Å, 2/3 at 4.40 Å, none at 5.09 Å and none at 5.12 Å", "energy_meV_per_magnetic_atom": -38}, {"order": "spins opposed in 2/3 of the Mn–Mn pairs at 2.56 Å, none at 2.62 Å, none at 4.40 Å, 2/3 at 5.09 Å and none at 5.12 Å", "energy_meV_per_magnetic_atom": -28}, {"order": "spins opposed in 2/3 of the Mn–Mn pairs at 2.56 Å, 2/3 at 2.62 Å, 2/3 at 4.40 Å, 1/3 at 5.09 Å and 1/3 at 5.12 Å", "energy_meV_per_magnetic_atom": -22}, {"order": "parallel spins on Mn with Hf opposed", "energy_meV_per_magnetic_atom": 0}]}, "structure": {"cell": {"a": 5.068, "c": 8.43}, "sites": [["Hf", "4f", "1/3", "2/3", 0.0678], ["Mn", "6h", 0.8293, 0.6586, 0.25], ["Ru", "2a", 0, 0, 0]], "relaxed_in": "r²SCAN", "starting_structure": "a calculated one from the Alexandria database"}, "ground_state": {"method": "r²SCAN", "program": "dft", "energy_above_hull_meV_per_atom": 72}, "notes_on_the_results": {"notes": ["By their coarse meshes of k-points, the list's energies can be several meV off.", "Spins are opposed in 2/3 of the Mn–Mn pairs at 2.47 Å and in none at 2.60 Å.", "This is the lowest state found from 14 collinear starts. The list's distances and energies, per Mn, are from rougher runs with fewer k-points, on the structure relaxed from parallel spins. With the two compared states relaxed and with the full k-points, this state lies 88 meV per Mn below the state whose large Mn spins are parallel. The list leaves out further states, from −20 up.", "By our own fit to the orders' energies, the couplings compete. So a non-collinear order, which this search leaves out, is likely to be lower.", "In its magnetic order, a distortion strains the crystal by up to 1.2% and shifts atoms by up to 0.04 Å, which is averaged out in the structure that is given."]}}